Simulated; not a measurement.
{"series": "Groups on a site of Te, in monolayer GaTe", "what_changes": "what is put in", "about": "These values are gathered from the members' own records, and the series may have further members that aren't given here. A pair of members is compared in the methods that have both. The methods disagree on it if two put it in opposite orders, each by more than any stated margin, and it's otherwise too close to tell if one is within that margin. Signs are counted likewise. A percentage is null where the mean size is within the margin. Agreement between methods doesn't show that they're right.", "quantities": [{"quantity": "the neutral defect's formation energy, with every element from its own phase, in eV", "methods_and_checks": ["Plane-wave DFT, of single defects or pairs in free-standing monolayers, in cells of 72 to 252 sites at Γ, with no spin–orbit coupling. Each charge's lowest shape and spin was searched for, and charged cells are corrected to a lone defect. HSE06, r²SCAN+rVV10 and rev-vdW-DF2 are relaxed on their own lattices. The screened hybrid, whose exact exchange follows the sheet's screening, is a single point on HSE06's structure. X_Y is X on a site of Y, v a vacancy, ad an adatom and i an interstitial. The levels missed their lab check, by about 15% of the gap against 12 that were measured on substrates, and ordered those no better than chance. HSE06's type of doping was right in 24 of 26 cases. No formation energy was checked against a measurement."], "members": [{"member": "CH_Te", "HSE06": 2.76, "r²SCAN+rVV10": 2.43, "rev-vdW-DF2": 2.33}, {"member": "NH_Te", "HSE06": 0.47, "r²SCAN+rVV10": 0.12, "rev-vdW-DF2": 0.17}, {"member": "OH_Te", "HSE06": -0.67, "r²SCAN+rVV10": -0.95, "rev-vdW-DF2": -1.05}, {"member": "O₂_Te", "HSE06": -3.37, "r²SCAN+rVV10": -3.98, "rev-vdW-DF2": -3.89}, {"member": "SH_Te", "HSE06": 0.97, "r²SCAN+rVV10": 0.83, "rev-vdW-DF2": 0.64}], "agreement": {"margin": 0.1, "all methods": {"on_each_member's_sign": {"agree": 5, "disagree": 0}, "on_each_pair's_order": {"agree": 10, "disagree": 0}}, "r²SCAN+rVV10 against HSE06": {"on_each_member's_sign": {"agree": 5, "disagree": 0}, "on_each_pair's_order": {"agree": 10, "disagree": 0}, "mean_difference": -0.342, "mean_absolute_difference_as_percent_of_the_mean_size": 20.8, "mean_absolute_difference_in_changes_between_members_as_percent_of_their_mean_size": 7.3}, "rev-vdW-DF2 against HSE06": {"on_each_member's_sign": {"agree": 5, "disagree": 0}, "on_each_pair's_order": {"agree": 10, "disagree": 0}, "mean_difference": -0.392, "mean_absolute_difference_as_percent_of_the_mean_size": 23.8, "mean_absolute_difference_in_changes_between_members_as_percent_of_their_mean_size": 3.9}}}, {"quantity": "the (+1/0) level, in eV above the middle of each method's own gap", "methods_and_checks": ["Plane-wave DFT, of single defects or pairs in free-standing monolayers, in cells of 72 to 252 sites at Γ, with no spin–orbit coupling. Each charge's lowest shape and spin was searched for, and charged cells are corrected to a lone defect. HSE06, r²SCAN+rVV10 and rev-vdW-DF2 are relaxed on their own lattices. The screened hybrid, whose exact exchange follows the sheet's screening, is a single point on HSE06's structure. X_Y is X on a site of Y, v a vacancy, ad an adatom and i an interstitial. The levels missed their lab check, by about 15% of the gap against 12 that were measured on substrates, and ordered those no better than chance. HSE06's type of doping was right in 24 of 26 cases. No formation energy was checked against a measurement."], "members": [{"member": "CH_Te", "note": "HSE06's gap is 2.17 eV. In HSE06 and the screened hybrid the perfect sheet's own level for trapped holes is deeper than this one or within 0.2 eV of it, so in this step the defect holds them little better, if at all.", "HSE06": -1.25, "screened hybrid": -1.23, "r²SCAN+rVV10": -1.16, "rev-vdW-DF2": -0.97}, {"member": "NH_Te", "note": "No such level was found in or near the gap."}, {"member": "OH_Te", "note": "HSE06's gap is 2.17 eV.", "HSE06": 0.01, "screened hybrid": -0.09, "r²SCAN+rVV10": -0.11, "rev-vdW-DF2": 0.02}, {"member": "O₂_Te", "note": "HSE06's gap is 2.17 eV. In HSE06 and the screened hybrid the perfect sheet's own level for trapped holes is deeper than this one or within 0.2 eV of it, so in this step the defect holds them little better, if at all. At the charge +1 the carrier is lower when spread over the cell in r²SCAN+rVV10, where a higher state that holds it is counted.", "HSE06": -1.47, "screened hybrid": -1.41, "r²SCAN+rVV10": -1.36, "rev-vdW-DF2": -1.17}, {"member": "SH_Te", "note": "HSE06's gap is 2.17 eV. In HSE06 the charge 0 is never the lowest (negative U).", "HSE06": 0.31, "screened hybrid": 0.31, "r²SCAN+rVV10": 0.22, "rev-vdW-DF2": 0.12}], "agreement": {"margin": 0.1, "all methods": {"on_each_member's_sign": {"agree": 3, "disagree": 0, "too_close_to_tell": 1}, "on_each_pair's_order": {"agree": 5, "disagree": 0, "too_close_to_tell": 1}}, "screened hybrid against HSE06": {"on_each_member's_sign": {"agree": 3, "disagree": 0, "too_close_to_tell": 1}, "on_each_pair's_order": {"agree": 6, "disagree": 0}, "mean_difference": -0.005, "mean_absolute_difference_as_percent_of_the_mean_size": 5.9, "mean_absolute_difference_in_changes_between_members_as_percent_of_their_mean_size": 7.6}, "r²SCAN+rVV10 against HSE06": {"on_each_member's_sign": {"agree": 3, "disagree": 0, "too_close_to_tell": 1}, "on_each_pair's_order": {"agree": 6, "disagree": 0}, "mean_difference": -0.0025, "mean_absolute_difference_as_percent_of_the_mean_size": 13.5, "mean_absolute_difference_in_changes_between_members_as_percent_of_their_mean_size": 13.2}, "rev-vdW-DF2 against HSE06": {"on_each_member's_sign": {"agree": 3, "disagree": 0, "too_close_to_tell": 1}, "on_each_pair's_order": {"agree": 5, "disagree": 0, "too_close_to_tell": 1}, "mean_difference": 0.1, "mean_absolute_difference_as_percent_of_the_mean_size": 25.7, "mean_absolute_difference_in_changes_between_members_as_percent_of_their_mean_size": 26.4}}}, {"quantity": "the (0/-1) level, in eV above the middle of each method's own gap", "methods_and_checks": ["Plane-wave DFT, of single defects or pairs in free-standing monolayers, in cells of 72 to 252 sites at Γ, with no spin–orbit coupling. Each charge's lowest shape and spin was searched for, and charged cells are corrected to a lone defect. HSE06, r²SCAN+rVV10 and rev-vdW-DF2 are relaxed on their own lattices. The screened hybrid, whose exact exchange follows the sheet's screening, is a single point on HSE06's structure. X_Y is X on a site of Y, v a vacancy, ad an adatom and i an interstitial. The levels missed their lab check, by about 15% of the gap against 12 that were measured on substrates, and ordered those no better than chance. HSE06's type of doping was right in 24 of 26 cases. No formation energy was checked against a measurement."], "members": [{"member": "CH_Te", "note": "HSE06's gap is 2.17 eV.", "HSE06": -0.6, "screened hybrid": -0.57, "r²SCAN+rVV10": -0.5, "rev-vdW-DF2": -0.33}, {"member": "NH_Te", "note": "No such level was found in or near the gap."}, {"member": "OH_Te", "note": "HSE06's gap is 2.17 eV.", "HSE06": 0.32, "screened hybrid": 0.33, "r²SCAN+rVV10": 0.31, "rev-vdW-DF2": 0.33}, {"member": "O₂_Te", "note": "HSE06's gap is 2.17 eV. The defect overlaps its images, so this value depends on the cell's size. In r²SCAN+rVV10 it moves by +0.14 eV from Γ to the zone's boundary. In HSE06 the charge -1 is never the lowest (negative U).", "HSE06": 1.1, "screened hybrid": 1.1, "r²SCAN+rVV10": 1.0, "rev-vdW-DF2": 0.84}, {"member": "SH_Te", "note": "HSE06's gap is 2.17 eV. In HSE06 the charge 0 is never the lowest (negative U).", "HSE06": -0.1, "screened hybrid": -0.17, "r²SCAN+rVV10": -0.15, "rev-vdW-DF2": 0.09}], "agreement": {"margin": 0.1, "all methods": {"on_each_member's_sign": {"agree": 3, "disagree": 0, "too_close_to_tell": 1}, "on_each_pair's_order": {"agree": 6, "disagree": 0}}, "screened hybrid against HSE06": {"on_each_member's_sign": {"agree": 3, "disagree": 0, "too_close_to_tell": 1}, "on_each_pair's_order": {"agree": 6, "disagree": 0}, "mean_difference": -0.0075, "mean_absolute_difference_as_percent_of_the_mean_size": 5.2, "mean_absolute_difference_in_changes_between_members_as_percent_of_their_mean_size": 5.6}, "r²SCAN+rVV10 against HSE06": {"on_each_member's_sign": {"agree": 3, "disagree": 0, "too_close_to_tell": 1}, "on_each_pair's_order": {"agree": 6, "disagree": 0}, "mean_difference": -0.015, "mean_absolute_difference_as_percent_of_the_mean_size": 12.3, "mean_absolute_difference_in_changes_between_members_as_percent_of_their_mean_size": 11.6}, "rev-vdW-DF2 against HSE06": {"on_each_member's_sign": {"agree": 3, "disagree": 0, "too_close_to_tell": 1}, "on_each_pair's_order": {"agree": 6, "disagree": 0}, "mean_difference": 0.0525, "mean_absolute_difference_as_percent_of_the_mean_size": 34.4, "mean_absolute_difference_in_changes_between_members_as_percent_of_their_mean_size": 32.1}}}]}